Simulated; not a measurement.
{"material": "amorphous Si₈₈Ti₇Al₅ oxide", "nominal_atomic_percent": {"Al": 1.68, "O": 66.39, "Si": 29.58, "Ti": 2.35}, "how_its_cells_were_made": "The learned potential PET-MAD-S 1.6 cooled 6 melts of about 101 atoms (starting temperature 4400 to 4500 K) at 97 to 99 K/ps, with its pressure corrected to DFT's, to 45% of their starting temperature, and then to 300 K in a few ps. VASP, in r²SCAN+rVV10 without spin, then relaxed each glass's atoms and volume at 0 K. Springs kept the hot anions from pairing. So fast a quench leaves more disorder than a real glass has, and the composition may really crystallise or unmix.", "cell": "Number 3 of 6. One cell's values scatter about the glass's.", "atoms_in_the_cell": {"Al": 2, "O": 67, "Si": 29, "Ti": 3}, "structure": {"method": "A learned potential's quench, last relaxed in r²SCAN+rVV10 by our DFT code.", "cubic_cell_side_angstrom": 11.405, "positions_angstrom": {"Al": [[7.78, 11.08, 9.16], [8.21, 6.57, 3.28]], "O": [[0.31, 7.1, 7.85], [1.15, 2.13, 6.89], [10.17, 10.02, 0.84], [8.19, 5.75, 1.74], [1.47, 3.8, 2.72], [6.09, 7.79, 10.9], [9.87, 1.19, 3.49], [6.4, 3.65, 1.58], [4.61, 1.05, 4.02], [0.2, 0.15, 10.69], [1.09, 1.75, 4.25], [7.32, 5.01, 3.89], [2.19, 5.57, 1.01], [3.76, 0.85, 9.31], [11.06, 10.11, 3.98], [6.8, 9.17, 6.0], [7.47, 9.54, 1.25], [2.53, 3.6, 5.27], [11.4, 4.29, 4.77], [7.92, 9.51, 10.02], [9.47, 6.16, 4.49], [11.14, 0.06, 6.04], [8.13, 6.91, 9.43], [8.95, 5.44, 7.35], [8.08, 11.01, 7.53], [0.52, 6.85, 5.24], [3.72, 10.4, 5.36], [3.85, 10.0, 7.85], [3.01, 3.52, 7.91], [6.04, 10.44, 3.17], [9.05, 0.45, 10.18], [8.45, 0.77, 1.31], [7.37, 4.31, 9.08], [6.28, 0.23, 9.73], [7.19, 1.39, 3.5], [3.87, 3.48, 1.19], [2.69, 6.14, 8.32], [4.77, 5.92, 0.76], [5.36, 1.19, 1.6], [8.73, 10.57, 5.17], [5.08, 5.0, 8.16], [6.74, 6.62, 6.22], [11.26, 4.5, 0.65], [1.23, 9.37, 0.64], [6.21, 8.24, 8.34], [10.69, 1.03, 8.35], [3.55, 8.13, 0.16], [1.6, 11.25, 8.0], [9.63, 4.96, 10.0], [5.7, 2.38, 8.27], [2.6, 10.01, 10.06], [0.67, 0.25, 1.83], [6.1, 0.21, 5.93], [3.7, 1.45, 6.42], [6.88, 3.91, 6.51], [4.47, 7.99, 6.33], [7.55, 8.13, 3.45], [0.12, 6.02, 2.78], [1.91, 8.72, 6.43], [5.37, 8.17, 2.01], [5.38, 2.47, 10.78], [10.81, 2.65, 10.34], [0.71, 5.03, 9.59], [10.62, 8.89, 6.32], [3.48, 4.62, 10.28], [8.76, 3.22, 2.45], [1.41, 7.57, 10.15]], "Si": [[10.54, 1.11, 9.94], [6.61, 9.05, 2.54], [7.41, 10.64, 6.14], [3.44, 9.24, 6.47], [2.97, 10.93, 8.82], [3.56, 4.82, 8.68], [7.61, 4.36, 2.35], [4.96, 7.51, 0.59], [8.54, 5.43, 8.94], [5.26, 2.68, 0.96], [0.26, 10.65, 0.64], [2.65, 2.67, 6.6], [0.47, 0.75, 7.31], [1.25, 6.45, 9.0], [11.07, 5.83, 4.34], [10.98, 4.27, 10.49], [10.3, 10.2, 5.41], [8.57, 1.63, 2.68], [3.56, 4.9, 0.46], [6.04, 7.99, 6.76], [4.54, 0.41, 5.49], [1.26, 3.36, 4.26], [0.51, 7.9, 6.46], [2.21, 8.73, 10.94], [6.24, 3.87, 8.01], [5.27, 1.45, 9.53], [0.89, 4.98, 1.78], [5.82, 0.64, 3.05], [7.09, 8.11, 9.69]], "Ti": [[7.84, 5.28, 5.86], [8.57, 10.61, 0.39], [0.08, 0.44, 3.51]]}}, "density": {"method": "The volume that VASP's r²SCAN+rVV10 gave after the learned potential's quench.", "known_error": "It was 4% from the measured density (root mean square) in 45 oxide glasses and dense films.", "g_per_cm3": 2.33}, "thermal_conductivity": {"method": "Calculated by the harmonic theory of Allen and Feldman, in r²SCAN+rVV10 without spin, by our plane-wave PAW DFT code. That relaxed the cell's atoms again at its volume, to 0.003 eV/Å, and found its force constants by perturbation theory, at 500 eV and Γ. They were interpolated to 4×4×4 wavevectors, with the long-ranged forces of the Born charges. A mode's diffusivity sums its couplings to the others by the heat flux, and we gave that sum's delta function a Gaussian's standard deviation of 1.5 meV, which is four spacings of the lower half of the modes. The modes have Bose–Einstein statistics, and the structure is frozen at every temperature. Anharmonicity, the long free paths of sound waves, any electrons' heat and a film's interfaces are left out.", "known_error": "It usually reads low, and it failed its check on films. For about 55 bulk oxide glasses at room temperature, it gave a median 0.8 of the measured value, and 0.65 to 1.1 for eight in ten. About a quarter of those were measured as diffusivities, which we multiplied by our own heat capacities. For 19 oxide and nitride films the median was 0.8 too, but that range was 0.5 to 1.6, and it predicted the changes between one laboratory's films no better than assuming none. In–Zn and In–Ga–Zn oxides read 0.45 to 0.75, and no oxide of Hf or Zr could be checked. Other temperatures are nearly unchecked, and the cold values can be much lower still, as Si₃N₄'s was at 100 K.", "at_300_k_w_per_m_k": 0.989, "along_x_y_and_z_at_300_k_w_per_m_k": [0.946, 1.1, 0.919], "by_temperature_w_per_m_k": {"100 K": 0.504, "150 K": 0.695, "200 K": 0.825, "250 K": 0.919, "300 K": 0.989, "400 K": 1.09, "500 K": 1.15, "600 K": 1.19}}, "dielectric_response": {"method": "Perturbation theory in r²SCAN+rVV10 by our DFT code, on a shifted 2×2×2 mesh, with the ions' part from the harmonic modes at Γ. One soft mode can dominate that part in a cell.", "known_error": "These weren't themselves checked against measurements. In 356 oxide cells both constants were a median 2% above those of a method in VASP, whose static constant erred by about 25% against measured oxides. That one was 1.6 to 1.8 times too high for five of nine films with much La or Zr, and only 0.4 to 0.6 of the four highest measured constants, those of Nb₂O₅, SrTa₂O₆, LaLuO₃ and a bismuth borate.", "electronic_dielectric_constant": 2.31, "static_dielectric_constant": 4.44, "mean_born_charges_e": {"Al": 2.45, "O": -1.68, "Si": 3.34, "Ti": 3.67}}, "run_times": ["r²SCAN+rVV10 relaxation, perturbation theory with a field and Allen–Feldman sums in our DFT code (101 atoms): 457 s on 16 vCPUs (AMD EPYC)."]}